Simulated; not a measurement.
{"formula": "Sr2CeO4", "space_group": "Pbam", "property": "Seebeck coefficient against doping and temperature", "of": {"carriers": "holes"}, "method": {"name": "Boltzmann equation at a constant relaxation time, on HSE06's bands with spin–orbit coupling, as our own script fitted them to its levels and r²SCAN's", "program": "The DFT code and BoltzTraP2 26.3.1", "known_error": "In our only tests with gaps over 1 eV in r²SCAN, on three oxides and TiCoSb, whose gaps reach 2.2 eV, it fell short of all 14 measured coefficients, typically by a third. Our checks add no k-points between the lines that a note describes, so a value can occasionally be off by several times what they show, above all where many bands cross near an edge, as in a supercell."}, "notes": ["Each mass is that of one parabolic band with as many holes and the same conductivity or Seebeck coefficient.", "The values without an axis are for grains of all orientations side by side.", "While one sign of carrier conducts, the coefficient depends on how the relaxation time changes with energy, and not on its length. The second set of values has scattering in proportion to the density of states, which in doped crystals missed measurements by more, nearly always falling short, and sometimes had the wrong sign.", "Doping only moves the Fermi level in the static crystal's bands, which is crude at 10²¹ per cm³. Phonon drag and polarons are left out, and whether the crystal can be so doped or so heated isn't calculated.", "The remaining notes are on the crystal's structure and ground state.", "The gap in r²SCAN is typically 20 to 30% too narrow, by our tests."], "caution": "Some of these results are doubtful; see the notes after them.", "values": {"net_doping_per_cm3": [1e+18, 1e+19, 1e+20, 1e+21], "seebeck_coefficient_microvolt_per_K": {"300 K": [642, 445, 256, 121], "600 K": [768, 570, 373, 187], "900 K": [814, 616, 418, 222]}, "seebeck_coefficient_with_scattering_by_density_of_states_microvolt_per_K": {"300 K": [559, 362, 170, 7], "600 K": [680, 482, 285, 98], "900 K": [745, 546, 348, 156]}, "seebeck_coefficient_by_axis_microvolt_per_K": {"a": {"300 K": [650, 452, 264, 120], "600 K": [766, 568, 371, 182], "900 K": [809, 610, 412, 215]}, "b": {"300 K": [655, 458, 270, 132], "600 K": [776, 578, 381, 192], "900 K": [814, 616, 418, 221]}, "c": {"300 K": [614, 417, 227, 95], "600 K": [755, 557, 361, 182], "900 K": [822, 624, 426, 236]}}, "conductivity_over_relaxation_time_1e18_per_ohm_m_s": {"300 K": [0.007, 0.069, 0.65, 4.2], "600 K": [0.0031, 0.031, 0.31, 2.5], "900 K": [0.002, 0.02, 0.19, 1.8]}, "conductivity_over_relaxation_time_by_axis_1e18_per_ohm_m_s": {"a": {"300 K": [0.0065, 0.065, 0.61, 4.2], "600 K": [0.003, 0.03, 0.29, 2.4], "900 K": [0.0018, 0.018, 0.18, 1.6]}, "b": {"300 K": [0.0086, 0.086, 0.81, 5.8], "600 K": [0.0042, 0.042, 0.42, 3.6], "900 K": [0.0027, 0.027, 0.27, 2.4]}, "c": {"300 K": [0.0058, 0.057, 0.52, 2.6], "600 K": [0.0022, 0.021, 0.21, 1.6], "900 K": [0.0013, 0.013, 0.13, 1.2]}}, "fermi_level_below_the_valence_band_top_eV": {"300 K": [-0.13, -0.07, -0.01, 0.07], "600 K": [-0.35, -0.23, -0.11, 0.02], "900 K": [-0.59, -0.41, -0.23, -0.05]}, "conductivity_mass_in_electron_masses": {"300 K": [4.0, 4.1, 4.3, 6.7], "600 K": [9.0, 9.0, 9.2, 11], "900 K": [14, 14, 14, 16]}, "seebeck_mass_in_electron_masses": {"300 K": [3.2, 3.2, 3.3, 4.5], "600 K": [4.2, 4.2, 4.2, 4.3], "900 K": [4.0, 4.0, 4.0, 3.9]}, "highest_power_factor_over_relaxation_time_1e10_W_per_m_K2_s": {"300 K": 6.1, "600 K": 8.9, "900 K": 8.7}, "doping_at_that_power_factor_per_cm3": {"300 K": 9e+20, "600 K": 1e+21, "900 K": 1e+21}, "seebeck_coefficient_at_that_power_factor_microvolt_per_K": {"300 K": 126, "600 K": 187, "900 K": 222}, "gap_of_these_bands_eV": 4.04}, "structure": {"cell": {"a": 6.118, "b": 10.336, "c": 3.617}, "sites": [["Sr", "4g", 0.0637, 0.3207, 0], ["Ce", "2b", 0, 0, 0.5], ["O", "4g", 0.2267, 0.0431, 0], ["O", "4h", 0.1434, 0.8058, 0.5]], "relaxed_in": "r²SCAN", "starting_structure": "a calculated one from the Materials Project"}, "ground_state": {"method": "r²SCAN", "program": "dft", "energy_above_hull_meV_per_atom": 0, "magnetic_order": "none"}, "notes_on_the_results": {"notes": ["Those differ slightly, which adds to the error of any difference between the runs, and can by itself fail a check.", "The bands are r²SCAN's, corrected by a fit to HSE06's own levels at 39 k-points. Near the edges the fit misses a point that is left out of it by about 5 meV, on average.", "The bands have a gap of 4.04 eV. HSE06 places f bands only roughly, so these results would be unreliable if the narrow f bands of Ce lay near a band edge, which this calculation doesn't tell.", "Within 0.3 eV of their top, the valence bands have maxima at the zone-boundary point k = (0, 0, 0.5) (one valley), at the zone-boundary point k = (0, 0, 0.5) (one valley, 0.15 eV lower) and at the zone-boundary point k = (0.5, 0.5, 0) (one valley, 0.20 eV lower). Here k is in the reciprocal axes of the conventional cell. Valleys with a barrier of under 15 meV between them count as one. Where two bands cross, the interpolation can make the crossing look like a valley.", "The sums count the calculated bands' states within 1.2 eV of the band edges, with BoltzTraP2's limit on the Fermi function's argument (fd._FD_XMAX) set to 60. For the second set, our script finds the mean squared velocity at each energy in bins of 0.005 meV, on up to eight randomly shifted k-meshes.", "BoltzTraP2 interpolated the bands from 182 k-points that symmetry leaves distinct, and misses further points near the edges by about 1 meV. The crystal's lattice planes lie up to 10.3 Å apart, so each k-point near a band edge was put on a line of 12 across the zone, at right angles to those planes. As a check, the sums were repeated with lines of half as many, and with a Fourier series that is smoother from one line to the next, each time with other random shifts. That changes the given tables of Seebeck coefficients and conductivities by 3% or less, with a coefficient's size taken as at least 86 μV/K and at most 500.", "The highest power factor is sought among the dopings of 10¹⁷ to 10²¹ per cm³ that give the coefficient the carriers' own sign, and leave the Fermi level within 0.5 eV of the gap. At 600 and 900 K it is still rising at one of those limits."]}, "run_times": {"this_property": ["r²SCAN+SOC single point with band energies, 4 runs (14 atoms, 48 k-points): from 13 s (bands at 9 k-points) to 19 s (bands at 45 k-points) on 16 vCPUs (AMD EPYC), summing to 63 s.", "Gaussian-process model of a hybrid's correction to the bands, 3 runs: 1 to 2 s each on 4 vCPUs, summing to 4 s.", "HSE06+SOC single point with band energies, 2 runs (14 atoms, 20 k-points, light settings): 8.8 min (bands at 12 k-points) and 14 min (bands at 18 k-points) on 16 vCPUs (AMD EPYC).", "r²SCAN+SOC single point with band energies, 2 runs (14 atoms, 48 k-points, bands at 68 k-points): 3.1 to 3.6 min each on 16 vCPUs (Intel Xeon).", "BoltzTraP2, band interpolation and Boltzmann transport, 3 runs (14 atoms, 26 bands): from 26 s (101 irreducible k-points) to 33 s (182 irreducible k-points) on 4 vCPUs (AMD EPYC), summing to 87 s.", "BoltzTraP2, band interpolation and search for valleys (14 atoms, 26 bands, 52 irreducible k-points): 3 s on 4 vCPUs (AMD EPYC).", "Together these used 8.3 vCPU-hours."]}}